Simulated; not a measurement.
{"material": "HfO2 with Bi on 12.5% of the cation sites and compensating vacancies on 3.12% of the O sites, stress-free", "wanted": "its permittivity, stiffness and piezoelectric constants", "series": ["HfO2 with 4 X on cation sites and 2 anion vacancies, in a cell of 32 formula units, stress-free: the element X changes", "Fluorite oxides with 4 Bi on cation sites and 2 anion vacancies, in a cell of 32 formula units, stress-free: the host changes", "HfO2 with 2n Bi on cation sites and n anion vacancies, in a cell of 32 formula units, stress-free: the number n changes"], "method": "Plane-wave PAW DFT in our DFT code, at 0 K, in a neutral periodic cell of 32 formula units, Hf28Bi4O62, with a smooth cutoff centred at 570 eV (510 in HSE06). Structures were searched with the learned potential PET-MAD, and relaxed on the forces of r²SCAN+rVV10. The cations are in one fixed quasi-random arrangement. Vacancies and guest anions are on the lowest sites that a search of each stress-free phase found. The search for the tetragonal phase leans against forms in which Hf and Zr lose their eighth bond, so such a form can lie lower. The cell's edges are relaxed and its angles held, but for the monoclinic one. Values in r²SCAN, PBEsol, LDA and HSE06 are each relaxed again in that functional, on its own lattice. Gaps are between the last filled and the first empty level on four k-points that include Γ, after a search for lower electronic states. Optical permittivities and Born charges are by perturbation theory, on k-points that our DFT code refines. The ions' harmonic response, the stiffness and the Berry phases are by finite differences on the k-point (¼, ¼, ¼), and in HSE06 on those four points.", "definitions": "Permittivities are relative and at fixed strain, stiffnesses are at fixed field, and piezoelectric constants are the proper ones. All are those of one domain, with no part from moving walls, hopping defects or a change of phase. Axes 1, 2 and 3 are x, y and z, which lie along or near each cell's a, b and c. In the polar phase a is the long axis, and c points along the polarisation as counted from the fluorite structure. The tetragonal phase has a cell like the fluorite's, and its fourfold axis is that of its largest shift, which is usually a. d33f is along c, with the plane across it clamped. A mean is a third of the trace. The effective polar frequency is that at which one vibration with all the Born charges' strength would give the ions' part of the permittivity. The shifts are means along axis 3, for a field or a strain along it, and linearity is tested only there. Coordinations are Hoppe's effective ones.", "known_errors": ["Mean errors of r²SCAN+rVV10 against measurements at room temperature, with marks that were set beforehand: monoclinic and polar fluorites' static permittivity, 17% on 4 values (mark 25%); bulk yttria-stabilised zirconia's static permittivity, 21% on 4 values (mark 20%) and 44% on 1 change with doping, which misses; doped tetragonal and cubic films' static permittivity, 41% on 6 values (mark 25%), which misses; yttria-stabilised zirconia's optical permittivity, 9% on 1 value (mark 10%).", "For HfO2 and its alloys alone, the sizes were off by these amounts: static permittivity −31 to +145% (8 values).", "For ZrO2 and its alloys alone, the sizes were off by these amounts: static permittivity −11 to +27% (6 values); optical permittivity +9% (1 value).", "Laboratories differ by up to about half on these permittivities. Stiffnesses, piezoelectric constants, strained films and uncompensated vacancies weren't checked against measurements.", "Against denser k-meshes, in one or two doped cells, the semilocal permittivities, stiffnesses and e33 moved by 0.2% at most, and the shears' e by under 2%, but the one k-point splits tetragonal HfO2's two equal principal values by up to 6%.", "In 16 polar cells VASP, along our DFT code's patterns of shifts, differed on average by 2.9% in the ions' part of ε33, 3.7% in e33 and 0.6% in C33.", "In 3 doped hafnias, the standard deviation between two or three quasi-random arrangements was 0 to 2% in the monoclinic phase's mean static permittivity, 1 to 5% in the polar one's, 18 to 39% in the tetragonal one's and 7 to 43% in e33.", "In 5 doped zirconias, the standard deviation between two or three quasi-random arrangements was 0 to 1% in the monoclinic phase's mean static permittivity, 1 to 10% in the polar one's, 2 to 7% in the tetragonal one's and 3 to 32% in e33."], "doubts": ["Some of these results are doubtful; see the notes after them."], "phases": {"polar orthorhombic (Pca2₁)": {"mean_static_permittivity": {"r²SCAN+rVV10": 24.0, "r²SCAN": 24.7, "PBEsol": 25.5, "LDA": 24.5, "HSE06": 24.1}, "static_permittivity_11_22_33": {"r²SCAN+rVV10": [21.4, 24.7, 25.8], "r²SCAN": [21.9, 25.6, 26.8], "PBEsol": [22.8, 26.6, 27.3], "LDA": [22.0, 25.3, 26.2], "HSE06": [21.3, 24.7, 26.4]}, "mean_optical_permittivity": {"r²SCAN+rVV10": 4.92, "r²SCAN": 4.88, "PBEsol": 5.36, "LDA": 5.39, "HSE06": 4.57}, "e33_C_per_m2": {"r²SCAN+rVV10": -1.44, "r²SCAN": -1.37, "PBEsol": -1.41, "LDA": -1.74, "HSE06": -1.49}, "e31_C_per_m2": {"r²SCAN+rVV10": -1.81, "r²SCAN": -2.17, "PBEsol": -1.79, "LDA": -1.78, "HSE06": -2.4}, "e32_C_per_m2": {"r²SCAN+rVV10": -1.54, "r²SCAN": -1.5, "PBEsol": -1.56, "LDA": -1.83, "HSE06": -1.51}, "e15_C_per_m2": {"r²SCAN+rVV10": -0.45, "r²SCAN": -0.48, "PBEsol": -0.46, "LDA": -0.62, "HSE06": -0.52}, "e24_C_per_m2": {"r²SCAN+rVV10": 0.57, "r²SCAN": 0.54, "PBEsol": 0.61, "LDA": 0.66, "HSE06": 0.42}, "d33_pm_per_V": {"r²SCAN+rVV10": -2.3, "r²SCAN": -1.9, "PBEsol": -2.4, "LDA": -4.1, "HSE06": -2.4}, "d31_pm_per_V": {"r²SCAN+rVV10": -4.5, "r²SCAN": -6.9, "PBEsol": -4.6, "LDA": -4.6, "HSE06": -8.7}, "d32_pm_per_V": {"r²SCAN+rVV10": -2.3, "r²SCAN": -1.5, "PBEsol": -2.8, "LDA": -4.9, "HSE06": -0.9}, "d15_pm_per_V": {"r²SCAN+rVV10": -8.1, "r²SCAN": -8.6, "PBEsol": -9.5, "LDA": -16.9, "HSE06": -9.8}, "d24_pm_per_V": {"r²SCAN+rVV10": 6.8, "r²SCAN": 6.5, "PBEsol": 7.9, "LDA": 8.0, "HSE06": 5.0}, "d33f_pm_per_V": {"r²SCAN+rVV10": -4.42, "r²SCAN": -4.13, "PBEsol": -4.68, "LDA": -6.88, "HSE06": -4.49}, "C11_C22_C33_GPa": {"r²SCAN+rVV10": [302, 339, 339], "r²SCAN": [268, 338, 337], "PBEsol": [287, 321, 322], "LDA": [317, 326, 330], "HSE06": [246, 340, 335]}, "C23_C13_C12_GPa": {"r²SCAN+rVV10": [120, 95, 127], "r²SCAN": [120, 82, 117], "PBEsol": [114, 94, 121], "LDA": [112, 102, 125], "HSE06": [116, 68, 109]}, "C44_C55_C66_GPa": {"r²SCAN+rVV10": [85, 57, 105], "r²SCAN": [83, 56, 100], "PBEsol": [78, 49, 98], "LDA": [82, 43, 107], "HSE06": [84, 53, 99]}, "Hill_bulk_and_shear_moduli_GPa": {"r²SCAN+rVV10": [183, 89], "r²SCAN": [174, 87], "PBEsol": [175, 82], "LDA": [175, 82], "HSE06": [164, 86]}, "gap_eV": {"r²SCAN+rVV10": 2.93, "r²SCAN": 3.03, "PBEsol": 2.55, "LDA": 2.46, "HSE06": 3.81}, "lattice_constants_A": {"r²SCAN+rVV10": [5.315, 5.073, 5.101], "r²SCAN": [5.338, 5.086, 5.118], "PBEsol": [5.311, 5.074, 5.101], "LDA": [5.257, 5.032, 5.055], "HSE06": [5.342, 5.088, 5.121]}, "what_explains_them_in_r²SCAN+rVV10": {"volume_per_cation_site_A3": 34.38, "density_g_per_cm3": 10.301, "by_element": {"Bi": {"coordination": 5.6, "bond_A": 2.285, "bader_charge_e": 1.97, "mean_born_charge_e": 4.53, "shift_against_O_pm_per_MV_per_cm": 1.01, "shift_against_O_pm_per_percent_of_strain": -1.52}, "Hf": {"coordination": 6.4, "bond_A": 2.121, "bader_charge_e": 2.72, "mean_born_charge_e": 5.23, "shift_against_O_pm_per_MV_per_cm": 0.87, "shift_against_O_pm_per_percent_of_strain": -1.07}, "O": {"coordination": 3.2, "bond_A": 2.131, "bader_charge_e": -1.36, "mean_born_charge_e": -2.65}}, "largest_shear_stress_that_the_held_shape_leaves_GPa": 0.8, "anions'_mean_polar_shift_A": 0.248, "vacancies'_and_guest_anions'_sites": [{"what": "anion vacancy", "bonded_sites": ["Bi", "Hf", "Hf"], "nearest_dopant_A": 2.0, "nearest_vacancy_A": 5.3}, {"what": "anion vacancy", "bonded_sites": ["Bi", "Bi", "Hf", "Hf"], "nearest_dopant_A": 2.1, "nearest_vacancy_A": 5.3}], "effective_polar_frequency_per_cm": 284, "ions'_part_of_the_permittivity_33": {"linear": 20.9, "between fields of ±1 MV/cm": 21.0}, "with_the_ions_clamped": {"e33_C_per_m2": 0.61, "C33_GPa": 415}, "ions'_part_of_e33_C_per_m2": {"linear": -2.05, "between strains of ±0.5%": -2.05}}}, "tetragonal (P4₂/nmc)": {"mean_static_permittivity": {"r²SCAN+rVV10": 33.0, "r²SCAN": 33.5, "PBEsol": 35.4, "LDA": 34.1, "HSE06": 32.8}, "static_permittivity's_principal_values": {"r²SCAN+rVV10": [23.5, 31.6, 43.9], "r²SCAN": [23.7, 32.7, 44.0], "PBEsol": [25.2, 33.5, 47.6], "LDA": [23.6, 36.5, 42.2], "HSE06": [23.4, 31.2, 43.9]}, "mean_optical_permittivity": {"r²SCAN+rVV10": 4.97, "r²SCAN": 4.93, "PBEsol": 5.42, "LDA": 5.45, "HSE06": 4.63}, "Hill_bulk_and_shear_moduli_GPa": {"r²SCAN+rVV10": [197, 69]}, "gap_eV": {"r²SCAN+rVV10": 3.7, "r²SCAN": 3.74, "PBEsol": 3.26, "LDA": 3.26, "HSE06": 4.57}, "lattice_constants_A": {"r²SCAN+rVV10": [5.197, 5.113, 5.109], "r²SCAN": [5.22, 5.126, 5.123], "PBEsol": [5.19, 5.113, 5.11], "LDA": [5.143, 5.07, 5.052], "HSE06": [5.212, 5.127, 5.124]}, "share_of_Hf_and_Zr_with_eight_bonds_of_those_that_vacancies_allow": {"r²SCAN+rVV10": 0.43, "r²SCAN": 0.38, "PBEsol": 0.43, "LDA": 0.52, "HSE06": 0.38}, "what_explains_them_in_r²SCAN+rVV10": {"volume_per_cation_site_A3": 33.94, "density_g_per_cm3": 10.436, "by_element": {"Bi": {"coordination": 5.8, "bond_A": 2.309, "bader_charge_e": 1.98, "mean_born_charge_e": 4.58, "shift_against_O_pm_per_MV_per_cm": 1.18}, "Hf": {"coordination": 6.6, "bond_A": 2.133, "bader_charge_e": 2.73, "mean_born_charge_e": 5.28, "shift_against_O_pm_per_MV_per_cm": 1.44}, "O": {"coordination": 3.3, "bond_A": 2.144, "bader_charge_e": -1.36, "mean_born_charge_e": -2.68}}, "largest_shear_stress_that_the_held_shape_leaves_GPa": 0.6, "anions'_mean_tetragonal_shift_along_a_b_c_A": [0.27, 0.08, 0.01], "vacancies'_and_guest_anions'_sites": [{"what": "anion vacancy", "bonded_sites": ["Bi", "Hf", "Hf", "Hf"], "nearest_dopant_A": 2.1, "nearest_vacancy_A": 6.5}, {"what": "anion vacancy", "bonded_sites": ["Bi", "Bi", "Hf", "Hf"], "nearest_dopant_A": 2.1, "nearest_vacancy_A": 6.5}], "effective_polar_frequency_per_cm": 235, "ions'_part_of_the_permittivity_33": {"linear": 33.4, "between fields of ±1 MV/cm": 33.7}}}, "monoclinic (P2₁/c)": {"mean_static_permittivity": {"r²SCAN+rVV10": 19.9, "r²SCAN": 20.3, "PBEsol": 20.4, "LDA": 19.3, "HSE06": 19.6}, "static_permittivity's_principal_values": {"r²SCAN+rVV10": [16.3, 20.0, 23.3], "r²SCAN": [16.7, 20.4, 23.7], "PBEsol": [17.0, 20.5, 23.6], "LDA": [16.2, 19.4, 22.3], "HSE06": [16.4, 19.7, 22.8]}, "mean_optical_permittivity": {"r²SCAN+rVV10": 4.72, "r²SCAN": 4.69, "PBEsol": 5.12, "LDA": 5.15, "HSE06": 4.4}, "Hill_bulk_and_shear_moduli_GPa": {"r²SCAN+rVV10": [188, 82]}, "gap_eV": {"r²SCAN+rVV10": 2.91, "r²SCAN": 2.98, "PBEsol": 2.49, "LDA": 2.43, "HSE06": 3.74}, "lattice_constants_A": {"r²SCAN+rVV10": [5.389, 5.191, 5.163], "r²SCAN": [5.406, 5.208, 5.177], "PBEsol": [5.382, 5.193, 5.177], "LDA": [5.332, 5.148, 5.136], "HSE06": [5.404, 5.217, 5.178]}, "what_explains_them_in_r²SCAN+rVV10": {"angles_deg": [90.0, 90.0, 98.8], "volume_per_cation_site_A3": 35.68, "density_g_per_cm3": 9.927, "by_element": {"Bi": {"coordination": 5.2, "bond_A": 2.254, "bader_charge_e": 1.97, "mean_born_charge_e": 4.38, "shift_against_O_pm_per_MV_per_cm": 0.75}, "Hf": {"coordination": 6.4, "bond_A": 2.118, "bader_charge_e": 2.72, "mean_born_charge_e": 5.18, "shift_against_O_pm_per_MV_per_cm": 0.62}, "O": {"coordination": 3.3, "bond_A": 2.129, "bader_charge_e": -1.36, "mean_born_charge_e": -2.62}}, "largest_shear_stress_that_the_held_shape_leaves_GPa": 1.1, "vacancies'_and_guest_anions'_sites": [{"what": "anion vacancy", "bonded_sites": ["Bi", "Bi", "Hf", "Hf"], "nearest_dopant_A": 2.2, "nearest_vacancy_A": 2.7}, {"what": "anion vacancy", "bonded_sites": ["Bi", "Bi", "Hf", "Hf"], "nearest_dopant_A": 2.2, "nearest_vacancy_A": 2.7}], "effective_polar_frequency_per_cm": 313, "ions'_part_of_the_permittivity_33": {"linear": 15.3, "between fields of ±1 MV/cm": 15.3}}}}, "changes": {"from": "HfO2, stress-free", "the polar phase's mean static permittivity": {"r²SCAN+rVV10": 3.1, "r²SCAN": 3.1, "PBEsol": 3.2, "LDA": 3.4, "HSE06": 3.3, "methods_agree_on_the_sign": "yes"}, "the polar phase's e33, in C/m²": {"r²SCAN+rVV10": -0.04, "r²SCAN": -0.1, "PBEsol": -0.07, "LDA": -0.27, "HSE06": -0.19, "methods_agree_on_the_sign": "yes"}, "the polar phase's d33 with its plane clamped, in pm/V": {"r²SCAN+rVV10": -1.0, "r²SCAN": -1.03, "PBEsol": -1.26, "LDA": -3.24, "HSE06": -1.38, "methods_agree_on_the_sign": "yes"}, "the tetragonal phase's mean static permittivity": {"r²SCAN+rVV10": -46.6, "r²SCAN": -88.6, "PBEsol": -50.0, "LDA": -22.1, "HSE06": -48.5, "methods_agree_on_the_sign": "yes"}, "the monoclinic phase's mean static permittivity": {"r²SCAN+rVV10": 2.6, "r²SCAN": 2.7, "PBEsol": 2.2, "LDA": 1.8, "HSE06": 2.6, "methods_agree_on_the_sign": "yes"}}, "r²SCAN+rVV10_structure_of_the_polar_phase": {"cell_A": [[10.63, 0.0, 0.0], [0.0, 10.146, 0.0], [0.0, 0.0, 10.202]], "fractional_positions": {"Bi": "0.9883 0.9959 0.9947; 0.7637 0.4989 0.7501; 0.4829 0.4946 0.4911; 0.5127 0.2536 0.2572", "Hf": "0.9859 0.9865 0.5065; 0.0210 0.7504 0.7468; 0.0211 0.7586 0.2490; 0.9910 0.4880 0.0003; 0.9765 0.4937 0.4982; 0.0184 0.2592 0.7528; 0.0144 0.2457 0.2419; 0.7654 0.9834 0.7535; 0.7669 0.9922 0.2602; 0.7387 0.7682 0.0177; 0.7332 0.7632 0.5030; 0.7738 0.5087 0.2371; 0.7327 0.2590 0.0052; 0.7391 0.2424 0.5134; 0.4838 0.9924 0.9976; 0.4816 0.9919 0.5001; 0.4994 0.7645 0.7448; 0.5164 0.7629 0.2469; 0.4877 0.4910 0.0043; 0.5131 0.2553 0.7518; 0.2621 0.9944 0.7468; 0.2671 0.9866 0.2497; 0.2372 0.7572 0.9937; 0.2312 0.7574 0.4991; 0.2690 0.4846 0.7492; 0.2629 0.5020 0.2363; 0.2400 0.2609 0.0022; 0.2228 0.2569 0.4989", "O": "0.8534 0.8348 0.8694; 0.8869 0.8517 0.6287; 0.8666 0.8589 0.3831; 0.8717 0.8420 0.1420; 0.9535 0.5835 0.8203; 0.8230 0.6000 0.5660; 0.9360 0.5929 0.3163; 0.8222 0.5917 0.0530; 0.8714 0.3445 0.8834; 0.8885 0.3556 0.6272; 0.8059 0.3840 0.3877; 0.8902 0.3639 0.1345; 0.9288 0.0888 0.8078; 0.8190 0.0806 0.5793; 0.9312 0.0946 0.3353; 0.8154 0.1047 0.0965; 0.6131 0.8625 0.8784; 0.6309 0.8971 0.6296; 0.6142 0.8887 0.3799; 0.6337 0.9027 0.1294; 0.5827 0.6605 0.5963; 0.6774 0.6550 0.3293; 0.5793 0.6577 0.0717; 0.6049 0.3747 0.8888; 0.6420 0.3693 0.6341; 0.6416 0.4010 0.1315; 0.6780 0.1398 0.8378; 0.5649 0.1535 0.5730; 0.6857 0.1501 0.3419; 0.5655 0.1578 0.0761; 0.3626 0.8602 0.8719; 0.3805 0.8589 0.6218; 0.3639 0.8453 0.3727; 0.3910 0.8542 0.1187; 0.4530 0.5906 0.8254; 0.3267 0.5988 0.5792; 0.4320 0.5929 0.2944; 0.3208 0.5917 0.0589; 0.3661 0.3575 0.8740; 0.3790 0.3461 0.6285; 0.3223 0.3780 0.3782; 0.3798 0.3590 0.1201; 0.4319 0.0863 0.8195; 0.3139 0.0896 0.5669; 0.4321 0.0714 0.3202; 0.3200 0.0879 0.0709; 0.1227 0.8830 0.8651; 0.1350 0.8910 0.6217; 0.1149 0.8921 0.3757; 0.1475 0.8785 0.1312; 0.1941 0.6550 0.8161; 0.0709 0.6547 0.5698; 0.1788 0.6524 0.3296; 0.0724 0.6551 0.0735; 0.1217 0.3909 0.8776; 0.1350 0.3953 0.6272; 0.0746 0.3677 0.3837; 0.1361 0.3957 0.1275; 0.1819 0.1557 0.8253; 0.0658 0.1544 0.5793; 0.1838 0.1526 0.3184; 0.0777 0.1706 0.0703"}}, "notes_on_the_results": {"doubts": ["In every method the tetragonal cell has distorted with the cell's own period, and only 38 to 52% of the Hf and Zr that could have eight bonds keep them. That can halve its permittivity."]}, "run_times": ["one phase's search with PET-MAD, and its r²SCAN+rVV10 relaxations in our DFT code, 6 runs (94 atoms): 1,021 to 6,033 s each on 8 vCPUs (AMD EPYC).", "r²SCAN+rVV10 relaxations and responses to fields and strains, for 3 phases, in our DFT code (94 atoms): 5,063 s on 16 vCPUs (AMD EPYC).", "the phases relaxed again in r²SCAN, in our DFT code, with steps from PET-MAD (94 atoms): 392 s on 8 vCPUs (AMD EPYC).", "r²SCAN relaxations and responses to fields and strains, for 3 phases, in our DFT code (94 atoms): 3,244 s on 16 vCPUs (AMD EPYC).", "the phases relaxed again in PBEsol, in our DFT code, with steps from PET-MAD (94 atoms): 164 s on 8 vCPUs (AMD EPYC).", "PBEsol relaxations and responses to fields and strains, for 3 phases, in our DFT code (94 atoms): 1,679 s on 16 vCPUs (AMD EPYC).", "the phases relaxed again in LDA, in our DFT code, with steps from PET-MAD (94 atoms): 247 s on 8 vCPUs (AMD EPYC).", "LDA relaxations and responses to fields and strains, for 3 phases, in our DFT code (94 atoms): 1,403 s on 16 vCPUs (AMD EPYC).", "HSE06 relaxations and responses to fields and strains, for 3 phases, in our DFT code (94 atoms): 530 s on one H200."]}